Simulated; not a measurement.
{"formula": "NaBiMgBr6", "space_group": "P-31c", "property": "orbital make-up of the electronic states", "method": {"name": "r²SCAN+rVV10, with Löwdin's projections of the states", "program": "our DFT code", "known_error": "In our tests on 61 crystals, our DFT code and VASP agreed within 0.05 eV on a centre and 1 point on a share nine times in ten, but another choice of orbitals often changes a share by 10 to 60% of itself, and typically moves a centre by 0.1 eV, or by 0.3 for an early metal's d and 0.7 for a metal's p."}, "notes": ["Our DFT code projects the states on free atoms' orbitals, made orthogonal by Löwdin's method, and our own script averages over energy, so counts and shares are approximate.", "A shell's centre is the mean energy of the middle 80% of its filled states, over all its element's atoms, and its marks are the means around their 10% and 90% points. Its count includes its share of the bonds, so a formally empty shell has one too.", "Energies are from the valence-band top, and states are counted down to −17 eV. A shell may have gaps between its marks, so its centre is a mean and needn't be a level. Weight in a distant band can pull a mark far out, and the centre too.", "The shares of the highest filled and the lowest empty state are means over any states that are degenerate with them. Those within 0.3 eV can differ, since a flatter band nearby can outweigh that state.", "The rest of the states lies in shells that aren't named, such as most elements' outer s, or in no orbital, as between the atoms. Most metals' empty p shells aren't projected on, so their neighbours' counts and shares take in part of that weight.", "These states are calculated without spin–orbit coupling, which would split Bi 6p and Br 4p.", "The remaining notes are on the crystal's structure and ground state.", "Without spin–orbit coupling, the gap in r²SCAN+rVV10 of a compound of Pb, Bi or Po can be far wider than the real one, as it is in PbTe and Bi₂Te₃.", "With spin–orbit coupling a gap in r²SCAN+rVV10 is usually too narrow, so it needn't be nearer the real one than the gap without."], "values": {"filled_shells": {"Bi 6s": {"electrons_per_atom": 2.0, "centre_eV": -9.19, "lower_mark_eV": -12.4, "upper_mark_eV": -2.5}, "Bi 6p": {"electrons_per_atom": 2.0, "centre_eV": null, "lower_mark_eV": null, "upper_mark_eV": -2.1}, "Br 4p": {"electrons_per_atom": 5.5, "centre_eV": -1.47, "lower_mark_eV": -3.2, "upper_mark_eV": -0.3}}, "shares_within_0.3_eV_of_the_valence_band_top_percent": {"Br 4p": 92, "Bi 6s": 7, "the rest": 1}, "shares_within_0.3_eV_of_the_conduction_band_bottom_percent": {"Bi 6p": 62, "Br 4p": 27, "the rest": 12}, "shares_of_the_highest_filled_state_percent": {"Br 4p": 89, "Bi 6s": 10, "the rest": 1}, "shares_of_the_lowest_empty_state_percent": {"Bi 6p": 58, "Br 4p": 22, "the rest": 20}}, "structure": {"cell": {"a": 7.017, "c": 12.821}, "sites": [["Na", "2b", 0, 0, 0], ["Bi", "2c", "1/3", "2/3", 0.25], ["Mg", "2d", "2/3", "1/3", 0.25], ["Br", "12i", 0.0212, 0.3618, 0.6274]], "relaxed_in": "r²SCAN+rVV10", "starting_structure": "a calculated one from the Alexandria database"}, "ground_state": {"method": "r²SCAN+rVV10", "program": "our DFT code", "energy_above_hull_meV_per_atom": 12, "magnetic_order": "none"}, "notes_on_the_results": {"notes": ["Part of Bi 6p lies far down, among the s bands, which pull its lower mark down to −12.6 eV, and can pull its centre too, which comes out at −3.88 eV, so neither is given as a value."]}, "run_times": {"this_property": ["Our DFT code, r²SCAN+rVV10 single point with density of states (18 atoms, 48 k-points, 405-point k-mesh for the density of states): 53 s on 16 vCPUs (Intel Xeon)."]}}